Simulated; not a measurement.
{"formula": "Ca4RhPt", "space_group": "C2/c", "property": "electric field gradients and quadrupole couplings", "method": {"name": "r²SCAN", "program": "dft", "known_error": "These runs use's own PAW data, which differ from the ground state's."}, "notes": ["The gradients are for atoms at rest. Vzz is the tensor's principal value of largest size. A coupling is the size of eQVzz/h, for the isotope's tabulated quadrupole moment Q (Stone, IAEA, INDC(NDS)-0833, 2021). A site's number counts its element's sites in the structure's order.", "Spin–orbit coupling is left out, which can move the gradients at and beside Pt. In our tests it moved some heavy elements' by next to nothing, and Bi's in Bi₂Se₃ by over half.", "We haven't compared a gradient at Pt with measurement, so the known error doesn't cover it."], "caution": "Some of these results are doubtful; see the notes after them.", "structure": {"cell": {"a": 9.143, "b": 13.32, "c": 6.402, "beta": 124.13}, "sites": [["Ca", "8f", 0.1274, 0.1774, 0.0943], ["Ca", "8f", 0.1994, 0.4429, 0.2637], ["Rh", "4e", 0, 0.0033, 0.25], ["Pt", "4e", 0, 0.6366, 0.25]], "relaxed_in": "r²SCAN", "starting_structure": "a calculated one from the Alexandria database"}, "values": {"sites": {"Ca1": {"Vzz_1e21_V_per_m2": 1.58, "asymmetry": 0.96, "isotope": "43Ca", "quadrupole_coupling_size_MHz": 1.56, "highest_NQR_line_MHz": 0.301}, "Ca2": {"Vzz_1e21_V_per_m2": -2.42, "asymmetry": 0.85, "isotope": "43Ca", "quadrupole_coupling_size_MHz": 2.39, "highest_NQR_line_MHz": 0.473}, "Rh": {"Vzz_1e21_V_per_m2": -9.52, "asymmetry": 0.44}, "Pt": {"Vzz_1e21_V_per_m2": 9.2, "asymmetry": 0.6, "Vzz_axis": "at 33° to its shortest bond (to Ca)"}}}, "ground_state": {"method": "r²SCAN", "program": "dft", "energy_above_hull_meV_per_atom": 0, "magnetic_order": "none"}, "notes_on_the_results": {"notes": ["By Löwdin's projections in the DFT code, Pt's d orbitals hold 9.24 electrons, and dxy + dx²−y² − (dxz + dyz)/2 − dz² is +0.01, with z along the axis of Vzz. These counts move charge from anions to cations, so they compare only between sites with like neighbours, and to about 0.03 electron. A positive imbalance makes Vzz more positive, but uneven p orbitals, which aren't counted, often outweigh it.", "The gradient at Pt is what is left of large parts that cancel.", "At Ca1, Ca2 and Rh, a coarser mesh of k-points may change the gradient by up to a quarter, or by 0.04 × 10²¹ V/m² where it is small.", "Where the asymmetry is near 1, Vzz's sign and axis say little."]}, "run_times": {"this_property": ["r²SCAN single point with electric field gradients (12 atoms, 588 k-points): 3.5 min on 4 vCPUs (Intel Xeon).", "r²SCAN single point with electric field gradients on a coarser k-mesh as a check (12 atoms, 288 k-points): 94 s on 4 vCPUs (Intel Xeon).", "r²SCAN single point (12 atoms, 288 k-points): 22 s on 16 vCPUs (AMD EPYC).", "Together these used 26 vCPU-minutes."]}}